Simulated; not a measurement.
{"formula": "CuRh5Se8", "space_group": "F-43m", "property": "magnetic moments under pressure", "method": {"name": "r²SCAN, from cells of slightly less and more volume with the shape and atoms relaxed, at 0 K", "program": "dft", "known_error": "In our tests of r²SCAN on three strongly magnetic metals, the net moment's fall with pressure was within 12% of the measured one in two of them, but three times too small in YFe₂, and in 29 crystals whose d ln m/d ln V was 1 or more, another meta-GGA found no magnetic order in half, and typically differed by a factor of two in the rest."}, "caution": "Some of these results are doubtful; see the notes after them.", "structure": {"cell": {"a": 10.311}, "sites": [["Cu", "4a", 0, 0, 0], ["Rh", "4c", 0.25, 0.25, 0.25], ["Rh", "16e", 0.6262, 0.6262, 0.6262], ["Se", "16e", 0.3839, 0.3839, 0.3839], ["Se", "16e", 0.866, 0.866, 0.866]], "relaxed_in": "r²SCAN", "starting_structure": "a calculated one from the Alexandria database"}, "values": {"log_moment_slope_with_log_volume": null, "hydrostatic_bulk_modulus_GPa": null}, "ground_state": {"method": "r²SCAN", "program": "dft", "energy_above_hull_meV_per_atom": 28, "magnetic_order": "antiferromagnetic"}, "notes_on_the_results": {"notes": ["The moments end in another state, even with no strain, so the numbers that follow may be far off, and don't count as results. With 2% less and more volume (steps of 0.02 in ln V), and the shape and atoms relaxed, in the same magnetic order, the pressure changes by +2.29 and −1.89 GPa, which is a bulk modulus of 105 GPa. The moments are too weak for a slope, at 0.000 μB per atom. From the squeezed cell to the stretched one, the integral of the spin density's size is 0.000, 0.000 and 0.055 μB per atom.", "Its elastic constants didn't settle whether the structure is mechanically stable, and these results are for it with its symmetry kept.", "The remaining notes are on the crystal's structure and ground state.", "Only some starts reach its moments, and DFT often gives such a metal moments that the real one lacks, so this one's may not be real.", "In its magnetic order, a distortion strains the crystal by up to 1.5% and shifts atoms by up to 0.06 Å, which is averaged out in the structure that is given."]}, "run_times": {"this_property": ["r²SCAN relaxation in a fixed cell, 10 runs (28 atoms, 245 k-points, spin-polarised): from 2.9 min (3 steps) to 31 min (6 steps) on 16 vCPUs, summing to 89 min."]}}